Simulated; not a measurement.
{"formula": "MgHfPt2", "space_group": "P4/mmm", "property": "orbital make-up of the electronic states", "method": {"name": "r²SCAN, with Löwdin's projections of the states", "program": "our DFT code", "known_error": "In our tests on 61 crystals, our DFT code and VASP agreed within 0.05 eV on a centre and 1 point on a share nine times in ten, but another choice of orbitals often changes a share by 10 to 60% of itself, and typically moves a centre by 0.1 eV, or by 0.3 for an early metal's d and 0.7 for a metal's p."}, "notes": ["Our DFT code projects the states on free atoms' orbitals, made orthogonal by Löwdin's method, and our own script averages over energy, so counts and shares are approximate.", "A shell's centre is the mean energy of the middle 80% of its filled states, over all its element's atoms, and its marks are the means around their 10% and 90% points. Its count includes its share of the bonds, so a formally empty shell has one too.", "Energies are from the Fermi level, and states are counted down to −12 eV, or −17 for Hf 5d. A shell may have gaps between its marks, so its centre is a mean and needn't be a level. Weight in a distant band can pull a mark far out, and the centre too.", "Densities of states are of both spins, and are converged to about 5%, except beside narrow peaks and in dips. Those at the Fermi level are averaged over about 0.1 eV, so beside a steep edge they take in its tail.", "The rest of the states lies in shells that aren't named, such as most elements' outer s, or in no orbital, as between the atoms. Most metals' empty p shells aren't projected on, so their neighbours' counts and shares take in part of that weight.", "These states are calculated without spin–orbit coupling, which would split Hf 5d and Pt 5d."], "caution": "The crystal's structure or ground state is in some doubt; see the notes after the results.", "values": {"filled_shells": {"Hf 5d": {"electrons_per_atom": 3.0, "centre_eV": -3.81, "lower_mark_eV": -5.9, "upper_mark_eV": -0.6}, "Pt 5d": {"electrons_per_atom": 9.1, "centre_eV": -3.9, "lower_mark_eV": -5.4, "upper_mark_eV": -2.2}}, "states_at_the_fermi_level_per_eV_per_atom": 0.45, "mean_states_per_eV_per_atom_in_ranges_from_the_fermi_level": {"−1.5 to 0 eV": 0.39, "−0.3 to 0 eV": 0.44, "0 to 0.3 eV": 0.46, "0 to 1.5 eV": 0.6}, "shares_at_the_fermi_level_percent": {"Hf 5d": 35, "Pt 5d": 29, "the rest": 36}, "states_at_the_fermi_level_per_eV_per_atom_of_its_element": {"Hf 5d": 0.62, "Pt 5d": 0.26}}, "structure": {"cell": {"a": 3.271, "c": 6.469}, "sites": [["Mg", "1a", 0, 0, 0], ["Hf", "1b", 0, 0, 0.5], ["Pt", "2h", 0.5, 0.5, 0.256]], "relaxed_in": "r²SCAN", "starting_structure": "a calculated one from the Alexandria database"}, "ground_state": {"method": "r²SCAN", "program": "our DFT code", "energy_above_hull_meV_per_atom": 43, "magnetic_order": "none"}, "notes_on_the_results": {"notes": ["Within 1.5 eV of the Fermi level the density of states, per eV and atom and averaged over about 0.1 eV, is highest (0.80) at +0.95 eV. Within 1.5 eV of the Fermi level it is lowest (0.20) at −1.20 eV.", "The remaining notes are on the crystal's structure and ground state.", "Another structure of this formula, one from the Materials Project in space group Fm-3m, lies 33 meV per atom below the crystal."]}, "run_times": {"this_property": ["Our DFT code, r²SCAN single point with density of states (4 atoms, 726 k-points, 4,000-point k-mesh for the density of states): 31 s on 4 vCPUs (Intel Xeon)."]}}